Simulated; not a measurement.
{"formula": "ZrCu2Zn20", "space_group": "Fd-3m", "property": "core-level shift in X-ray photoemission", "of": {"line": "Cu 2p", "reference": "copper, in space group 225"}, "method": {"name": "r²SCAN without spin–orbit coupling, with a core electron lifted to the Fermi level on one atom in a supercell of 46 atoms, and the valence electrons relaxed (ΔSCF). Our own script subtracts the reference crystal's result", "program": "VASP 6.6.1", "known_error": "In our tests on 43 lines of metals it missed the measured shifts by 0.3 eV on average, and Pd's and Pt's in intermetallics were about 0.6 too high."}, "notes": ["A positive shift is a higher binding energy than the reference's. The initial-state part is from the level's depth in the ground state, and the screening part is positive where the hole is screened less well than in the reference. Satellites, vibrations and surfaces are left out.", "The level's depth is from the crystal's own cell, and the screening part from two runs of the supercell with the same settings, with the hole and without. There the hole's atom is a species of its own, and the others may have softer PAW files.", "The reference was calculated at its measured structure."], "values": {"binding_energy_from_the_fermi_level_eV": 933.79, "binding_energy_shift_eV": 1.09, "initial_state_part_eV": 1.12, "screening_part_eV": -0.03, "counted_from": "the Fermi level", "reference_counted_from": "the Fermi level"}, "structure": {"origin_choice": 2, "cell": {"a": 13.791}, "sites": [["Zr", "8a", 0.125, 0.125, 0.125], ["Cu", "16d", 0.5, 0.5, 0.5], ["Zn", "16c", 0, 0, 0], ["Zn", "48f", 0.4874, 0.125, 0.125], ["Zn", "96g", 0.0607, 0.0607, 0.3216]], "relaxed_in": "r²SCAN", "starting_structure": "a calculated one from the Materials Project"}, "ground_state": {"method": "r²SCAN", "program": "our DFT code", "energy_above_hull_meV_per_atom": 0, "magnetic_order": "none"}, "run_times": {"this_property": ["VASP, r²SCAN ground state with its core levels, 2 runs: 18 s (1 atom, 26×26×26 k-mesh) and 15 min (46 atoms, 5×5×5 k-mesh) on 16 vCPUs (AMD EPYC).", "VASP, r²SCAN ΔSCF core-level binding energy from a ground state and a core-hole run, 2 runs (4×4×4 k-mesh): 3.9 min (27 atoms) and 18 min (46 atoms) on 16 vCPUs (AMD EPYC).", "Together these used 9.8 vCPU-hours.", "Its runs, timed or not, include those on its reference."]}}